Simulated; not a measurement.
{"formula": "EuOF", "space_group": "R-3m", "property": "infrared spectrum", "method": {"name": "r²SCAN, from the harmonic vibrations at Γ and the Born charges, with those charges from Berry phases, and with the electronic permittivity in HSE06", "program": "dft", "known_error": "In our tests of r²SCAN on 200 measured infrared and Raman lines of 41 crystals, half of the frequencies were within 1.6% and nine in ten within 7%, soft ones worst, but no intensity was compared with a measurement; none of those tests was on a magnet."}, "notes": ["In our tests HSE06's electronic permittivity was 5% below the measured one in MnO, but 20 and 51% above it in two compounds of Eu.", "By symmetry, the optical modes are 3A1g + 3Eg, seen in Raman spectra alone; and 2A2u + 2Eu, seen in infrared spectra alone.", "Only a few kinds of bond are examined in naming a mode's motion, so it may also stretch others.", "The lines are at their harmonic, transverse frequencies. Stability away from Γ wasn't calculated. Intensities are areas, averaged over directions and for a mole of the formula as it's written. A relative one has the largest as 100, and is null where symmetry forbids the line. Brackets give the direction of the field that is absorbed. Only the main shares of the kinetic energy are given.", "The remaining notes are on the crystal's structure and ground state.", "r²SCAN puts Eu's filled 4f levels too high, which narrows the gap of a compound of divalent Eu or closes it, and its volume can be 5% too small. It also binds trivalent Eu too weakly, by about 0.6 eV for each Eu atom beyond its usual error, in our test against measurement.", "Beside the open 4f shell of trivalent Ce, Eu or Yb, the gap in r²SCAN usually opens at the 4f levels, and was 4 to 8 times too narrow in our tests on five oxides.", "r²SCAN can choose the wrong magnetic order, or give one to a crystal that really has none."], "caution": "The crystal's structure or ground state is in some doubt; see the notes after the results.", "structure": {"cell": {"a": 3.892, "c": 19.261}, "sites": [["Eu", "6c", 0, 0, 0.2421], ["O", "6c", 0, 0, 0.1224], ["F", "6c", 0, 0, 0.3705]], "relaxed_in": "r²SCAN", "starting_structure": "a calculated one from the Materials Project"}, "values": {"infrared_active_lines": 4, "strongest_line_cm-1": 371, "its_intensity_km_per_mol": 613, "total_intensity_km_per_mol": 1471, "highest_polar_longitudinal_frequency_cm-1": 547, "lines": [{"frequency_cm-1": 107, "symmetry": "Eg", "relative_intensity": null, "raman_active": true, "kinetic_energy": "Eu 96%"}, {"frequency_cm-1": 188, "symmetry": "A1g", "relative_intensity": null, "raman_active": true, "kinetic_energy": "Eu 93%"}, {"frequency_cm-1": 231, "symmetry": "Eu (⊥ c)", "relative_intensity": 75, "raman_active": false, "kinetic_energy": "F 82%"}, {"frequency_cm-1": 237, "symmetry": "A2u (∥ c)", "relative_intensity": 58, "raman_active": false, "kinetic_energy": "F 75%, Eu 16%"}, {"frequency_cm-1": 288, "symmetry": "Eg", "relative_intensity": null, "raman_active": true, "kinetic_energy": "F 89%"}, {"frequency_cm-1": 315, "symmetry": "A1g", "relative_intensity": null, "raman_active": true, "kinetic_energy": "F 92%"}, {"frequency_cm-1": 371, "symmetry": "Eu (⊥ c)", "relative_intensity": 100, "raman_active": false, "kinetic_energy": "O 88%", "motion": "stretches Eu–O"}, {"frequency_cm-1": 407, "symmetry": "Eg", "relative_intensity": null, "raman_active": true, "kinetic_energy": "O 90%", "motion": "stretches Eu–O"}, {"frequency_cm-1": 427, "symmetry": "A1g", "relative_intensity": null, "raman_active": true, "kinetic_energy": "O 97%", "motion": "stretches Eu–O"}, {"frequency_cm-1": 432, "symmetry": "A2u (∥ c)", "relative_intensity": 7, "raman_active": false, "kinetic_energy": "O 82%, F 15%", "motion": "stretches Eu–O"}]}, "ground_state": {"method": "r²SCAN", "program": "dft", "energy_above_hull_meV_per_atom": 0, "magnetic_order": "antiferromagnetic", "kind_of_order_is_decided_in_this_method": false}, "notes_on_the_results": {"notes": ["The Born charges, as means over directions and each element's atoms, are 3.60 for Eu, −2.13 for O and −1.47 for F. A line's dipole needn't follow from the mean Born charges, since their principal values run from −2.46 to −1.47 for O and from −1.92 to −1.24 for F.", "The remaining notes are on the crystal's structure and ground state.", "Its Eu has a moment of about 6 μB, which marks it as trivalent, or nearly so. The real trivalent ion has no moment in its ground state, since its orbital moment, which is left out here, cancels its spin. r²SCAN also puts its one empty majority-spin 4f level at or just above the Fermi level, which closes any real gap or makes it far too narrow.", "The magnetic order is undecided, since the lowest states are too close to rank with confidence.", "The gap depends on the order: in r²SCAN and on the same k-points, another state, with a net moment of 6.0 μB per formula unit, has a gap that is 0.15 eV narrower."]}, "run_times": {"this_property": ["r²SCAN finite-difference Γ-point phonons with their ground state (12 atoms, 256 k-points, spin-polarised): 5.2 min on 16 vCPUs (Intel Xeon).", "r²SCAN single point with Berry-phase polarisation, 7 runs (12 atoms, 10×10×10 k-mesh, spin-polarised): 49 s to 2.5 min each on 16 vCPUs, summing to 11 min.", "HSE06 single point (12 atoms, 64 k-points, spin-polarised): 32 s on 16 vCPUs (Intel Xeon).", "HSE06 DFPT permittivity and Born charges with their ground state (12 atoms, 64 k-points, further k-points of its own for the field's response, spin-polarised): 4.1 min on 32 vCPUs (Intel Xeon).", "Together these used 6.7 vCPU-hours."]}}